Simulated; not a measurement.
{"formula": "Na2PdCl4", "space_group": "P4/ncc", "property": "Bader charges", "method": {"name": "r²SCAN, with Bader's analysis of the density", "program": "our DFT code", "known_error": "In our tests on over 100 crystals, our DFT code's and VASP's mean charges of an element differed by 0.01 e in the median, and by about 0.3 e at most, in perchlorates, where our DFT code's match a calculation with all the electrons."}, "notes": ["A Bader charge is not an oxidation state: in a salt it's usually smaller, and in an alloy it also counts how the atoms share the space.", "Our own script averages the atoms' charges, and gives any maximum of the density on a bond between two like atoms of a non-metal or metalloid to those atoms.", "The remaining notes are on the crystal's structure and ground state.", "In our tests on compounds of Rh, Ir, Pd, Pt or Au with oxygen or a halogen, the gap in r²SCAN was typically 30 to 50% narrower than HSE06's, which may itself be too wide."], "caution": "The crystal's structure or ground state is in some doubt; see the notes after the results.", "structure": {"origin_choice": 2, "cell": {"a": 9.597, "c": 7.437}, "sites": [["Na", "8f", 0.0571, 0.9429, 0.25], ["Pd", "4c", 0.25, 0.25, 0.0663], ["Cl", "16g", 0.0144, 0.1947, 0.0707]], "relaxed_in": "r²SCAN", "starting_structure": "a measured one from the Crystallography Open Database"}, "values": {"mean_charges_e": {"Na": 0.89, "Pd": 0.66, "Cl": -0.61}, "mean_basin_volumes_Å3": {"Na": 9.5, "Pd": 19.6, "Cl": 31.5}}, "ground_state": {"method": "r²SCAN", "program": "our DFT code", "energy_above_hull_meV_per_atom": 0, "magnetic_order": "none"}, "notes_on_the_results": {"notes": ["The basins leave out 4% of the cell, where the density is under 0.001 electrons per bohr³.", "The remaining notes are on the crystal's structure and ground state.", "Only estimates put some other structures of this formula higher, so one may still be lower. They rest on stored DFT results in ABINIT's r²SCAN, shifted by a fit to the scale of our DFT code's r²SCAN. Only the shift depends on structures that a learned potential relaxed."]}, "run_times": {"this_property": ["Our DFT code, r²SCAN single point with Bader charges (28 atoms, 54 k-points): 43 s on 4 vCPUs (AMD EPYC)."]}}